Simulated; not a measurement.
{"formula": "Ti7TaC8", "space_group": "Fm-3m", "property": "lattice thermal conductivity", "of": {"temperature_K": 600}, "method": {"name": "the phonons' Boltzmann equation with three-phonon, four-phonon and isotope scattering but none by electrons, and wave-like tunnelling between branches, on forces from r²SCAN", "program": "The DFT code, phono3py 4.13 and FourPhonon 1.3, with our own scripts for the force constants", "known_error": "In our test on six metals, against the lattice's part in published calculations that have the electrons' scattering, three came within 15% and three were about 2 to 4 times too high, and four carbides and nitrides that we checked for their high values were 4 to 9 times too high."}, "notes": ["The conductivity is the ordered model's. Scattering by disorder is left out, so the disordered alloy's may be several times lower, above all where it mixes unlike masses.", "The conductivity is a mean over directions, for the perfect lattice as it is at 0 K, whether or not that survives to this temperature.", "The force constants were fitted to the forces in 40 randomly displaced supercells, without the long-range forces of Born charges, which need a gap.", "In r²SCAN the crystal has no gap, or one of under 0.1 eV. Heat that electrons carry, which is most of a good metal's, is left out, and so is their scattering of phonons. In our test, InAs, InSb and black phosphorus, whose calculated gaps are under 0.1 eV, came within 13% of their measured conductivities. Cu, TiC and θ-TaN came within 15% of the lattice's part in published calculations that have that scattering, but W was 4 times as high. Al was about 2 to 3.5 times as high as published even without it. TiN, HfN, TaC and NbC, which were checked for their high values, were 4 to 9 times as high as published lattice parts.", "The strongest bonds set the cubic forces' share, which says little of a loosely held atom.", "The carriers' medians are weighted by the heat that each mode carries, and that of the free path needn't be the product of the other two. These medians follow whichever modes still carry the heat, so more scattering can raise them.", "Branches are counted from the lowest at each wavevector.", "The phonons' mesh has 343 wavevectors, and a listed mode's share of the heat is that of all its equivalent wavevectors together. The modes nearest Γ also stand for the longer waves that the mesh misses, so their shares, and those of the lowest frequencies, depend on the mesh.", "Tunnelling between branches is in the conductivity, and is left out of the shares of the heat and of the medians. Tunnelling isn't calculated again for any figure in grains, with one isotope or without four-phonon scattering.", "The grains' walls are taken to scatter every phonon.", "This cell is nearly made up of copies of a smaller one, whose branches it folds together, so tunnelling's share isn't settled. In our test, on structures that a learned potential relaxed and with its forces, practically pure MgO, Si and AlN in cells of 16 to 64 atoms got 11 to 25% less conductivity than in their own cells, and up to 22% of it counted as tunnelling, against under 1%.", "The heat capacity and the diffusivity too are the vibrations' alone.", "The supercells' electrons are smeared by 0.2 eV, which weakens any anomaly that comes from the Fermi surface.", "Wavevectors q are in the reciprocal axes of the conventional cell.", "The values leave out spin–orbit coupling."], "structure": {"cell": {"a": 8.693}, "sites": [["Ti", "4a", 0, 0, 0], ["Ti", "24d", 0, 0.25, 0.25], ["Ta", "4b", 0.5, 0.5, 0.5], ["C", "8c", 0.25, 0.25, 0.25], ["C", "24e", 0.2489, 0, 0]], "relaxed_in": "r²SCAN", "starting_structure": "an ordered model of a disordered alloy, made by putting other elements into a structure from the Materials Project or the Crystallography Open Database and relaxing it with the learned potential PET-OMat"}, "values": {"conductivity_W_per_m_K": 12, "isotopically_pure_conductivity_W_per_m_K": 13, "conductivity_in_100_nm_grains_W_per_m_K": 8.7, "lattice_thermal_diffusivity_mm2_per_s": 3.4, "isochoric_heat_capacity_MJ_per_m3_K": 3.64, "heat_carriers": {"median_free_path_nm": 25, "median_speed_km_per_s": 4.4, "median_lifetime_ps": 6.1, "percent_of_heat_capacity_that_carries_half_the_heat": 0.9}, "frequency_below_which_heat_is_carried_cm-1": {"50%": 118, "90%": 548}, "percent_of_heat_by_frequency_cm-1": {"0 to 100": 47, "100 to 200": 17, "200 to 300": 13, "300 to 400": 9, "400 to 500": 1, "500 to 600": 5, "600 to 700": 6, "over 700": 1}, "percent_of_heat_by_branch": {"1": 14, "2": 24, "3": 24, "4": 1, "5": 1, "6": 3, "7 to 48": 31}, "modes_that_carry_the_most_heat": [{"branch": 3, "at": "q = (1/7, 1/7, 1/7)", "equivalent_wavevectors": 8, "frequency_cm-1": 85, "speed_km_per_s": 8.2, "lifetime_ps": 26, "percent_of_heat": 15.9}, {"branch": 2, "at": "q = (2/7, 2/7, 0)", "equivalent_wavevectors": 12, "frequency_cm-1": 84, "speed_km_per_s": 4.9, "lifetime_ps": 23, "percent_of_heat": 5.8}, {"branch": 2, "at": "q = (1/7, 1/7, 1/7)", "equivalent_wavevectors": 8, "frequency_cm-1": 53, "speed_km_per_s": 5.3, "lifetime_ps": 16, "percent_of_heat": 4.2}, {"branch": 1, "at": "q = (1/7, 1/7, 1/7)", "equivalent_wavevectors": 8, "frequency_cm-1": 53, "speed_km_per_s": 5.3, "lifetime_ps": 16, "percent_of_heat": 4.2}, {"branch": 2, "at": "q = (2/7, 0, 0)", "equivalent_wavevectors": 6, "frequency_cm-1": 61, "speed_km_per_s": 5.2, "lifetime_ps": 23, "percent_of_heat": 4.0}, {"branch": 1, "at": "q = (2/7, 0, 0)", "equivalent_wavevectors": 6, "frequency_cm-1": 61, "speed_km_per_s": 5.2, "lifetime_ps": 23, "percent_of_heat": 4.0}, {"branch": 2, "at": "q = (3/7, 1/7, 1/7)", "equivalent_wavevectors": 24, "frequency_cm-1": 96, "speed_km_per_s": 4.4, "lifetime_ps": 8.5, "percent_of_heat": 3.1}, {"branch": 3, "at": "q = (2/7, 2/7, 0)", "equivalent_wavevectors": 12, "frequency_cm-1": 127, "speed_km_per_s": 5.6, "lifetime_ps": 6.9, "percent_of_heat": 2.3}], "heat_capacity_weighted_anharmonic_linewidth_percent_of_frequency": 1.2, "cubic_forces_at_classical_thermal_displacements_percent_of_harmonic": 12, "four_phonon_percent_of_heat_carrying_phonons_scattering": 4, "tunnelling_percent_of_conductivity": null}, "ground_state": {"method": "r²SCAN", "program": "dft", "energy_above_hull_meV_per_atom": 0, "magnetic_order": "none"}, "notes_on_the_results": {"notes": ["The conductivity would be 5% higher without four-phonon scattering, and 1% lower in the relaxation-time approximation.", "Our own correction for the longest sound waves, which phono3py's mesh samples poorly, gives 15% of the conductivity.", "A separate calculation of its harmonic spectrum, by frozen waves, found no imaginary mode at its own wavevectors."]}, "run_times": {"this_property": ["Drawing of randomly displaced supercells: 1 s on 4 vCPUs (Intel Xeon).", "r²SCAN single point, 44 runs: from 21 s (48 atoms, 36 k-points) to 1.7 min (80 atoms, 4×4×4 k-mesh) on 16 vCPUs (AMD EPYC), summing to 30 min.", "phono3py and FourPhonon, phonon Boltzmann transport with three-phonon scattering and randomly sampled four-phonon processes, after a fit of force constants to given forces (16 atoms, 343 three-phonon q-points): 42 s on 16 vCPUs (AMD EPYC).", "Together these used 8.1 vCPU-hours."]}}